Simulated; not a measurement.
{"formula": "Li2YbGeO2S2", "space_group": "C2", "property": "refractive index and optical absorption", "method": {"name": "r²SCAN by independent particles, moved to HSE06's gap, without excitons, local fields, phonons or spin–orbit coupling", "program": "dft", "known_error": "We have no test on compounds of ytterbium, and in our tests on 54 other crystals with direct gaps over 1.2 eV, it missed the refractive index measured below the gap by 3% on average."}, "notes": ["The onsets share the error of HSE06's gap. In our tests on two compounds of divalent ytterbium, HSE06's gap without spin–orbit coupling was 0.3 and 0.85 eV narrower than the measured one.", "HSE06 puts ytterbium's filled 4f levels too high, so a gap that starts from them is too narrow, and far too narrow with the coupling.", "The remaining notes are on the crystal's structure and ground state.", "r²SCAN binds trivalent Yb too weakly, by about 0.6 eV for each Yb atom beyond its usual error, and divalent YbCl₂ by 0.4, in our tests against measurement.", "r²SCAN puts ytterbium's filled 4f states too high, so the real gap may be much wider than r²SCAN's.", "The ground state's two gaps alone don't show whether spin–orbit coupling has inverted the bands.", "With spin–orbit coupling a gap in r²SCAN is usually too narrow, unless the bands are inverted, so it needn't be nearer the real one than the gap without."], "caution": "Some of these results are doubtful; see the notes after them.", "structure": {"cell": {"a": 9.262, "b": 5.567, "c": 5.669, "beta": 121.02}, "sites": [["Li", "4c", 0.2457, 0, 0.669], ["Yb", "2a", 0, 0.0643, 0], ["Ge", "2b", 0, 0.4458, 0.5], ["O", "4c", 0.1263, 0.2648, 0.4194], ["S", "4c", 0.148, 0.6872, 0.8578]], "relaxed_in": "r²SCAN", "starting_structure": "a calculated one from the Open Quantum Materials Database"}, "values": {"refractive_index_at_long_wavelengths": 2.12, "electronic_permittivity": 4.49, "refractive_index_at_589_nm": 2.28, "refractive_index_at_589_nm_by_polarisation": {"at 9° from a": 2.23, "nearly perpendicular to the ab plane": 2.29, "along b": 2.31}, "birefringence_at_long_wavelengths": 0.072, "birefringence_at_589_nm": 0.083, "abbe_number": null, "onset_of_direct_absorption_at_1_per_μm_eV": 2.53, "onset_above_band_gap_eV": 0.23, "onset_of_direct_absorption_at_10_per_μm_eV": 2.77, "direct_absorption_at_589_nm_per_μm": 0, "efficiency_of_an_ideal_solar_cell_0.5_μm_thick_by_direct_absorption_percent": 11.8}, "ground_state": {"method": "r²SCAN", "program": "dft", "energy_above_hull_meV_per_atom": 117, "magnetic_order": "none"}, "notes_on_the_results": {"notes": ["The shift to HSE06's gap, of 1.89 eV, is probably set by d or f levels. It would then be false for the other transitions, and this spectrum far from the real one.", "Every transition is moved up by 1.89 eV, which makes the least direct gap 2.36 eV, as in HSE06. The band gap in HSE06 is 2.30 eV, and without phonons nothing is absorbed between the two.", "The transition across r²SCAN's least direct gap, at Γ, is weak: its Kane energy 2|p|²/m is 0.04 eV, as a mean over polarisations. That is summed over the 3 transitions within about 0.03 eV of the lowest. No transition at that point up to 3.0 eV higher has a mean Kane energy of 1 eV.", "Some polarisation reaches 1 per μm at 2.43 eV, and at 2.59 eV all of them do, a spread of 0.15 eV. The first polarisation lies at 8° from c and the last at 43° from c, 51° apart.", "Up to 9 eV, the mean ε₂, smoothed by 0.1 eV, has 5 peaks, of which the lowest in energy and the most prominent are 4.4 at 3.0 eV, 1.7 at 3.9 eV, 5.2 at 7.4 eV and 7.0 at 8.5 eV.", "The mean index rises by 0.2632 from 656 to 486 nm, for an Abbe number of 4.9, which doesn't count, since the crystal absorbs at or near those wavelengths.", "Sunlight (AM1.5G) offers 8.9 mA/cm² above the band gap of 2.30 eV, of which a film 500 nm thick on a mirror, with no reflection at its front, absorbs 6.4 by direct transitions. With only the radiative loss of a perfect absorber with that gap, a film's efficiency would be 11.8%. That is as uncertain as the absorption near the edge.", "The shift exceeds the gap that it corrects, so the strength of the absorption near the edge is uncertain. r²SCAN misplaces the f levels of Yb, so the transitions from or to them are unreliable.", "Spin–orbit coupling, which is left out, narrows the least direct gap by 0.60 eV, and may move the onsets by as much. The absorption at 589 nm could then be much stronger. A solar cell's efficiency could be far from this one."]}, "run_times": {"this_property": ["HSE06 single point with band energies (8 atoms, 5×5×5 k-mesh, bands at 7 k-points): 88 s on 16 vCPUs (Intel Xeon).", "r²SCAN single point with independent-particle optics (8 atoms, 288 k-points, 66 bands, k·p interpolation between the k-points): 96 s on 4 vCPUs (Intel Xeon).", "r²SCAN single point with independent-particle optics (8 atoms, 288 k-points, 1 k-point for the optics, 16 empty bands): 60 s on 4 vCPUs (Intel Xeon).", "Together these used 34 vCPU-minutes."]}}